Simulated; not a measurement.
{"guest": "Ru", "face": "Mo(111)", "about": "Ru in place of Mo, from the face inwards. That bears on whether it gathers at the face of a growing film of Mo, or is buried in it. The face was cut from the crystal with a = 3.15 Å.", "method": "Plane-wave PAW DFT in VASP 6.6.1, with its usual datasets at 450 eV. rev-vdW-DF2 made the structures, from the proposals of the learned potential PET-MAD. RPBE, BEEF-vdW and r²SCAN+rVV10 are single points on those, with all lengths scaled to each one's own lattice. The face is an ideal one, in a small cell with no other defect, and energies are electronic unless they say otherwise. The slab is Mo36, 9.7 Å thick with its lowest 9 atoms held, in a cell of 0.52 nm² by 23.5 Å. Its k-mesh is 3×3 for structures and 5×5 for energies, which are extrapolated from a Gaussian smearing of 0.2 eV, and have a dipole correction. The slab's runs have no spin, and each state was tested for a magnet from one start in rev-vdW-DF2. As the clean slab relaxed, an atom moved by 0.34 Å from the ideal cut. Against rev-vdW-DF2's, lengths are +0.9% in RPBE, +0.6% in BEEF-vdW, +0.0% in r²SCAN+rVV10. The guest is counted from solid Ru, and the atom that it replaces from solid Mo.", "search": "One Mo atom was replaced in each of 4 of its planes. At each site, PET-MAD relaxed 32 starts up to 1.5 Å off the site, and DFT the lowest one or two that stayed within 2.4 Å of it and left the other atoms on theirs. Any structure in which whole planes of the film had slid was set aside, even if lower, since these values are for the unfaulted film. The guest may be lower between the atoms, on top of the face, or where a neighbour has filled the site, none of which is sought here, and nor is any barrier.", "known_errors": ["Our check against measurements, mostly quoted ones, had only lone atoms in pure metals, with no halogen and only two on a lattice site. It added the interstitials' zero-point energies. For the deepest H's energy against the enthalpy of solution in the bulk, in 14 cases (H), rev-vdW-DF2 was off by a mean 0.11 eV (24% of their mean size), and by 21% in the changes between them, which met our mark. The first figure is 42% in RPBE, 52% in BEEF-vdW and 23% in r²SCAN+rVV10. For the face's state against the deepest, beside the enthalpy of segregation, in 15 cases (C, S, Si and H), rev-vdW-DF2 was off by a mean 0.29 eV (23% of their mean size), and by 56% in the changes between them, which missed our mark. The first figure is 25% in RPBE, 25% in BEEF-vdW and 30% in r²SCAN+rVV10. Those on a lattice site were off by 0.70 eV (50%) and 0.75 eV (79%), against measurements that we had marked beforehand as weak.", "In random samples, the differences between a case's states and tops moved by a mean 0.01 eV (1% of their mean size) and at most 0.10 eV, in 174 cases, with two more k-points each way in rev-vdW-DF2. Lone atoms' formation energies then moved by a mean 0.01 eV (1% of their mean size) and at most 0.14 eV, in 171 cases. The Bader charges' grid wasn't tested.", "Our DFT code, a second code with its own datasets, differed on the energies between states and tops by a mean 0.02 eV (1% of their mean size) and at most 0.14 eV, in 122 cases, and in r²SCAN+rVV10 by a mean 0.02 eV (1% of their mean size) and at most 0.15 eV, in 122 cases. It didn't repeat the formation energies.", "On lattice sites, a larger slab moved those differences in rev-vdW-DF2 by a mean 0.11 eV (13% of their mean size) and at most 0.53 eV, in 18 cases, and the formation energies by a mean 0.09 eV (5% of their mean size) and at most 0.59 eV, in 20 cases.", "Between the atoms, a larger slab moved those differences in rev-vdW-DF2 by a mean 0.08 eV (4% of their mean size) and at most 0.37 eV, in 9 cases, and the formation energies by a mean 0.05 eV (4% of their mean size) and at most 0.20 eV, in 9 cases.", "With three times the starts, on the same potential, 1 of 119 states and 1 of 15 tops were new or over 0.05 eV lower."], "sites": [{"site_under_the_outermost_atoms_Å": 0.0, "the_guest_lies": "in the site", "formation_energy_eV": {"rev-vdW-DF2": -0.18, "RPBE": -0.24, "BEEF-vdW": -0.26, "r²SCAN+rVV10": -0.21, "range": "0.08 eV, 36% of their mean size", "signs": "agree"}, "energy_over_that_at_5.2_Å_eV": {"rev-vdW-DF2": -0.73, "RPBE": -0.79, "BEEF-vdW": -0.81, "r²SCAN+rVV10": -0.79, "range": "0.08 eV, 10% of their mean size", "signs": "agree"}, "in_rev-vdW-DF2": {"move_off_the_site_Å": 0.05, "height_over_the_clean_face's_outermost_atoms_Å": -0.05, "nearest_neighbours_Å": {"Mo": [2.42, 2.66, 2.66, 2.66, 2.95, 2.95, 2.95]}, "bader_charge_e": -0.65, "largest_move_of_a_film_atom_Å": 0.02, "it_and_its_neighbours_Å": "Ru 0.00 0.00 -0.05; Mo 0.00 0.00 -2.47; Mo 1.29 2.23 -0.72; Mo 1.29 -2.23 -0.72; Mo -2.58 0.00 -0.72; Mo 2.58 0.00 -1.48; Mo -1.29 2.23 -1.48; Mo -1.29 -2.23 -1.48"}}, {"site_under_the_outermost_atoms_Å": 0.7, "the_guest_lies": "in the site", "formation_energy_eV": {"rev-vdW-DF2": 0.1, "RPBE": 0.04, "BEEF-vdW": 0.06, "r²SCAN+rVV10": 0.06, "range": "0.06 eV, of values near zero", "signs": "agree"}, "energy_over_that_at_5.2_Å_eV": {"rev-vdW-DF2": -0.46, "RPBE": -0.51, "BEEF-vdW": -0.48, "r²SCAN+rVV10": -0.51, "range": "0.05 eV, 10% of their mean size", "signs": "agree"}, "in_rev-vdW-DF2": {"move_off_the_site_Å": 0.12, "height_over_the_clean_face's_outermost_atoms_Å": -0.85, "nearest_neighbours_Å": {"Mo": [2.56, 2.67, 2.67, 2.67, 2.67, 2.67, 2.67, 3.02, 3.02, 3.02]}, "bader_charge_e": -0.82, "largest_move_of_a_film_atom_Å": 0.06, "it_and_its_neighbours_Å": "Ru 0.00 0.00 -0.85; Mo 0.00 0.00 -3.40; Mo 2.54 0.00 -0.02; Mo -1.27 2.20 -0.02; Mo -1.27 -2.20 -0.02; Mo 1.31 2.26 -1.42; Mo 1.31 -2.26 -1.42; Mo -2.61 0.00 -1.42; Mo 2.55 0.00 -2.47; Mo -1.28 2.21 -2.47; Mo -1.28 -2.21 -2.47"}}, {"site_under_the_outermost_atoms_Å": 2.5, "the_guest_lies": "in the site", "formation_energy_eV": {"rev-vdW-DF2": 0.55, "RPBE": 0.52, "BEEF-vdW": 0.55, "r²SCAN+rVV10": 0.53, "range": "0.03 eV, 6% of their mean size", "signs": "agree"}, "energy_over_that_at_5.2_Å_eV": {"rev-vdW-DF2": -0.01, "RPBE": -0.03, "BEEF-vdW": 0.0, "r²SCAN+rVV10": -0.05, "range": "0.05 eV, of values near zero", "signs": "too near zero to tell"}, "in_rev-vdW-DF2": {"move_off_the_site_Å": 0.03, "height_over_the_clean_face's_outermost_atoms_Å": -2.48, "nearest_neighbours_Å": {"Mo": [2.43, 2.71, 2.71, 2.71, 2.74, 2.81, 2.81, 2.81]}, "bader_charge_e": -0.65, "largest_move_of_a_film_atom_Å": 0.05, "it_and_its_neighbours_Å": "Ru 0.00 0.00 -2.48; Mo 0.00 0.00 -0.05; Mo -2.57 0.00 -3.35; Mo 1.29 2.23 -3.35; Mo 1.29 -2.23 -3.35; Mo 0.00 0.00 -5.22; Mo -1.31 2.26 -1.44; Mo -1.31 -2.26 -1.44; Mo 2.61 0.00 -1.44"}}, {"site_under_the_outermost_atoms_Å": 5.2, "the_guest_lies": "in the site", "formation_energy_eV": {"rev-vdW-DF2": 0.56, "RPBE": 0.55, "BEEF-vdW": 0.54, "r²SCAN+rVV10": 0.57, "range": "0.03 eV, 5% of their mean size", "signs": "agree"}, "in_rev-vdW-DF2": {"move_off_the_site_Å": 0.01, "height_over_the_clean_face's_outermost_atoms_Å": -5.21, "nearest_neighbours_Å": {"Mo": [2.63, 2.74, 2.74, 2.74, 2.74, 2.74, 2.74, 2.76, 3.13, 3.13, 3.13, 3.17, 3.17, 3.17]}, "bader_charge_e": -0.77, "largest_move_of_a_film_atom_Å": 0.04, "it_and_its_neighbours_Å": "Ru 0.00 0.00 -5.21; Mo 0.00 0.00 -7.84; Mo -2.58 0.00 -6.12; Mo 1.29 2.24 -6.12; Mo 1.29 -2.24 -6.12; Mo 2.58 0.00 -4.28; Mo -1.29 -2.24 -4.28; Mo -1.29 2.24 -4.28; Mo 0.00 0.00 -2.45; Mo 1.27 -2.21 -3.38; Mo 1.27 2.21 -3.38; Mo -2.55 0.00 -3.38; Mo 2.55 0.00 -7.08; Mo -1.28 -2.21 -7.08; Mo -1.28 2.21 -7.08"}}], "run_times": ["rev-vdW-DF2 single points on a crystal at several volumes in VASP, 2 runs (1 to 2 atoms): 353 to 370 s each on 16 vCPUs (AMD EPYC).", "RPBE single points on a crystal at several volumes in VASP, 2 runs (1 to 2 atoms): 25 to 45 s each on 16 vCPUs (AMD EPYC).", "BEEF-vdW single points on a crystal at several volumes in VASP, 2 runs (1 to 2 atoms): 384 to 420 s each on 16 vCPUs (AMD EPYC).", "r²SCAN+rVV10 single points on a crystal at several volumes in VASP, 2 runs (1 to 2 atoms): 94 to 132 s each on 16 vCPUs (AMD EPYC).", "a search with the learned potential PET-MAD, 5 runs (36 atoms): 29 to 39 s each on 16 vCPUs (AMD EPYC).", "rev-vdW-DF2 relaxation of a slab in VASP, with the learned potential PET-MAD choosing the steps, 6 runs (36 atoms): 427 to 806 s each on 16 vCPUs (AMD EPYC, Intel Xeon).", "rev-vdW-DF2 single point on a slab in VASP, with Bader's charges by critic2, 5 runs (36 atoms): 403 to 761 s each on 16 vCPUs (AMD EPYC, Intel Xeon).", "RPBE, BEEF-vdW and r²SCAN+rVV10 single points on a slab in VASP, 5 runs (36 atoms): 1,402 to 2,681 s each on 16 vCPUs (AMD EPYC).", "rev-vdW-DF2 test for spin in VASP, 5 runs (36 atoms): 877 to 7,477 s each on 16 vCPUs (AMD EPYC, Intel Xeon)."]}